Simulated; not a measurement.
{"formula": "Fr2RbCoF6", "space_group": "Immm", "property": "Bader charges", "method": {"name": "r²SCAN+U (U = 2.3 eV on Co), with Bader's analysis of the density", "program": "our DFT code", "known_error": "In our tests on over 100 crystals, our DFT code's and VASP's mean charges of an element differed by 0.01 e in the median, and by about 0.3 e at most, in perchlorates, where our DFT code's match a calculation with all the electrons."}, "notes": ["A Bader charge is not an oxidation state: in a salt it's usually smaller, and in an alloy it also counts how the atoms share the space.", "Our own script averages the atoms' charges, and gives any maximum of the density on a bond between two like atoms of a non-metal or metalloid to those atoms.", "The values leave out spin–orbit coupling.", "The remaining notes are on the crystal's structure and ground state.", "Nearly all the compounds of Fr from which the hull is built are copies of like elements' compounds, so a missing competing phase is likelier than usual.", "In our tests on five chlorides and bromides, the gap in r²SCAN with a U was up to 1.5 eV too narrow. We have tested no fluoride, whose gap may be several eV too narrow.", "r²SCAN+U can choose the wrong magnetic order, or give one to a crystal that really has none.", "With a U, an order of the d orbitals can distort a crystal far more than it really does."], "caution": "The crystal's structure or ground state is in some doubt; see the notes after the results.", "values": {"mean_charges_e": {"Fr": 0.94, "Rb": 0.9, "Co": 1.99, "F": -0.79}, "mean_basin_volumes_Å3": {"Fr": 38.2, "Rb": 23.5, "Co": 7.2, "F": 15.3}}, "structure": {"cell": {"a": 6.514, "b": 6.555, "c": 9.312}, "sites": [["Fr", "4i", 0, 0, 0.2507], ["Rb", "2b", 0, 0.5, 0.5], ["Co", "2d", 0.5, 0, 0.5], ["F", "4j", 0.5, 0, 0.2901], ["F", "8n", 0.2049, 0.2902, 0]], "relaxed_in": "r²SCAN+U (U = 2.3 eV on Co)", "starting_structure": "a guess, made by putting other elements into another crystal's structure, with its cell estimated from like compounds, by learned potentials and a fit to DFT's volumes"}, "ground_state": {"method": "r²SCAN+U", "program": "our DFT code", "energy_above_hull_meV_per_atom": 0, "magnetic_order": "antiferromagnetic", "kind_of_order_is_decided_in_this_method": false}, "notes_on_the_results": {"notes": ["The remaining notes are on the crystal's structure and ground state.", "The crystal's structure is within 0.1 Å of space group Fm-3m.", "The crystal's relaxation began in space group Fm-3m with 10 atoms in the primitive cell, and didn't keep that symmetry.", "The magnetic order is undecided, since the lowest states are too close to rank with confidence."]}, "run_times": {"this_property": ["Our DFT code, r²SCAN+U single point with Bader charges (20 atoms, 108 k-points, spin-polarised): 27 s on 16 vCPUs (AMD EPYC)."]}}